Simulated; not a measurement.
{"formula": "LaCeO2Te", "space_group": "I4mm", "property": "band gap", "method": {"name": "HSE06, without phonons or spin–orbit coupling", "program": "dft", "known_error": "We have no test on such magnets, and in our tests on 44 magnetic insulators of 3d metals HSE06 missed the measured gap by 0.7 eV on average."}, "notes": ["The least direct gap is taken within one spin.", "Spin–orbit coupling, which is left out, splits a partly filled f shell, and may change this gap markedly.", "Coordinates of k are in the reciprocal axes of the conventional cell.", "The remaining notes are on the crystal's structure and ground state.", "r²SCAN leaves the 4f electron of trivalent Ce at the Fermi level, which can make an insulator a metal. A partly filled 4f shell has several states in r²SCAN, and a calculation can end in one that is up to 0.1 eV per atom above the lowest.", "r²SCAN can choose the wrong magnetic order, or give one to a crystal that really has none."], "caution": "The crystal's structure or ground state is in some doubt; see the notes after the results.", "structure": {"cell": {"a": 4.105, "c": 13.071}, "sites": [["La", "2a", 0, 0, 0], ["Ce", "2a", 0, 0, 0.3177], ["O", "4b", 0, 0.5, 0.4069], ["Te", "2a", 0, 0, 0.6591]], "relaxed_in": "r²SCAN", "starting_structure": "a calculated one from the Open Quantum Materials Database"}, "values": {"band_gap_eV": 2.72, "gap_type": "indirect", "valence_top_at": "Γ", "conduction_bottom_at": "zone-boundary point k = (0.5, 0.5, 0)", "least_direct_gap_eV": 2.94, "least_direct_gap_at": "Γ", "band_gap_with_spin_orbit_eV": null}, "ground_state": {"method": "r²SCAN", "program": "dft", "energy_above_hull_meV_per_atom": 1, "band_gap_eV": 0.63, "band_gap_with_spin_orbit_eV": 0.6, "magnetic_order": "ferromagnetic", "kind_of_order_is_decided_in_this_method": false}, "notes_on_the_results": {"notes": ["Both edges belong to the majority spin.", "HSE06 with spin–orbit coupling isn't set up here for magnets. The change that the coupling makes in r²SCAN would leave a gap of 2.69 eV, but what it does to this partly filled shell there needn't hold in HSE06.", "The remaining notes are on the crystal's structure and ground state.", "The magnetic order is undecided, since an order that lay near or below parallel spins in rougher runs has no final run on this structure.", "A distortion to a lower symmetry strains the crystal by up to 0.3% and shifts atoms by up to 0.03 Å, which is averaged out in the structure that is given."]}, "run_times": {"this_property": ["HSE06 single point with band energies (5 atoms, 64 k-points, bands at 4 k-points, spin-polarised): 12 min on 16 vCPUs (AMD EPYC)."]}}